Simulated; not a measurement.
{"material": "HfO2 with Si on 6.25% of the cation sites, as a (111) film at 0% biaxial strain", "series": ["Fluorite oxides with 2 Si on cation sites, in a cell of 32 formula units, as a (111) film at 0% strain: the host changes", "HfO2 with 2 X on cation sites, in a cell of 32 formula units, as a (111) film at 0% strain: the element X changes", "HfO2 with n Si on cation sites, in a cell of 32 formula units, as a (111) film at 0% strain: the number n changes", "HfO2 with 2 Si on cation sites, in a cell of 32 formula units, as a (111) film: the strain changes"], "method": "Plane-wave PAW DFT in our DFT code, with static nuclei, in a neutral periodic cell of 32 formula units, Hf30Si2O64. Structures were searched with the learned potential PET-MAD, which also proposed the steps, and relaxed on r²SCAN+rVV10's forces at the k-point (¼, ¼, ¼). Values in r²SCAN, PBEsol and LDA are each relaxed again in that functional, on its own lattice, and HSE06's are single points on the r²SCAN+rVV10 structures. Energies, gaps and charges are taken on four k-points that include Γ, after a search for lower electronic states, which also tries spin in the main method, and in the others if the gap is narrow. A gap is between the last filled and the first empty level there, a defect's included. The smooth cutoff is centred at 570 eV, or 510 eV in HSE06. The film is a bulk cell with no surfaces, whose plane is held at this strain from the same composition's stress-free polar phase (positive is tensile). It can stretch and shear out of that plane. The polar phase's long axis is a, its polar and spacer layers alternate along b, and its polar axis is c. Space groups are those of the pure oxides. Each phase was tested for a plateau by relaxing its atoms further, towards 0.001 eV/Å, and then its cell if they moved, and any fall of over 0.5 meV per formula unit was kept. The cations are in one fixed quasi-random arrangement. Coordinations are Hoppe's effective ones, with their weighted bond lengths. The search for the tetragonal phase leans against forms in which Hf and Zr lose their eighth bond, and of two searches for a sevenfold phase, one that keeps it whole is preferred to one that half collapses. Each rival phase is clamped to the same plane, in the lowest of the orientations that fit it best. The polar phase has the film's named orientation, and is listed again in its own lowest one, which is the fair match for its rivals. Lattices are in the first one's axes. The orientations that are tried follow the pure phase's shape and symmetry, so with dopants or vacancies an untried one can lie lower. The other methods keep the main one's orientations, which needn't be their lowest, as the functionals differ in how far they favour a denser one. A phase that wasn't found may last in an orientation that fits less well. Two cells' levels are lined up by the mean electrostatic potential at their O atoms. There is no vibrational, surface or interface energy.", "known_errors": ["The checks against measurements give mean differences, for r²SCAN+rVV10 unless another method is named. Our marks were set beforehand. A value's is in brackets, and changes between compositions or stresses have to be within 50% of their size, with 80% going the right way.", "The polar phase's lattice constants, against measured ones of HfO2 with Ce, Y or Zr and of ZrO2: 0.6% off on 16 values (mark 1%). This met our marks.", "The HSE06 gap, against a film of Hf0.5Zr0.5O2: 6% too high on 1 value (mark 10%). This met our marks.", "The tetragonal phase's energy over the monoclinic's at 0 K, against the heats of that change in hot HfO2 and ZrO2: 28% too high on 2 values (mark 30%); the change is 98% off. This missed our marks.", "Whether the dopants with which one lab found a high remanent polarisation (Y, La, Sr, Ba, Nd, Sm and Er) favour polar over monoclinic HfO2, at 6.25%, more than those with a low one (Al, Ga, In, Mg, Co and Ni): 42 of 42 pairs go the right way. This met our marks. The order within either group wasn't tested.", "Which way HfO2's phases move with more Y, Sr, Ba, Mg or Ce, against experiment: 5 of 6 go the right way. This met our marks. The wrong one is Mg's.", "Other dopants weren't checked, nor the effects of vacancies or strain.", "VASP's r²SCAN+rVV10 differs by 6% on 23 energies (of 36 meV per formula unit on average).", "In undoped crystals, on 33 energies (of 47 meV per formula unit on average), the differences from the RPA are 6% for r²SCAN+rVV10, 33% for r²SCAN, 13% for PBEsol, 35% for LDA and 50% for HSE06.", "A doped cell's stress-free phases are searched twice, the second time harder. So a lower form may remain.", "Another quasi-random arrangement of the dopants changed 84 energies between phases by 24% on average, and 28 meV per formula unit at most."], "doubts": ["Some of these results are doubtful; see the notes after them."], "energy_over_the_polar_phase_meV_per_formula_unit": {"monoclinic (P2₁/c)": {"r²SCAN+rVV10": 7.6, "r²SCAN": -10.1, "PBEsol": 3.3, "LDA": 22.2, "HSE06": -25.1, "methods_agree_on_the_sign": "no"}, "antipolar orthorhombic (Pbca)": {"r²SCAN+rVV10": 15.6, "r²SCAN": 25.1, "PBEsol": 18.0, "LDA": 11.7, "HSE06": 25.2, "methods_agree_on_the_sign": "yes"}, "tetragonal (P4₂/nmc)": {"methods_agree_on_the_sign": "yes"}, "best-oriented polar": {"r²SCAN+rVV10": 0.0, "r²SCAN": 0.0, "PBEsol": 0.0, "LDA": 0.0, "HSE06": 0.0, "methods_agree_on_the_sign": "too close to tell"}}, "lowest_of_these": {"r²SCAN+rVV10": "tetragonal", "r²SCAN": "tetragonal or monoclinic (within 2 meV)", "PBEsol": "tetragonal", "LDA": "tetragonal", "HSE06": "monoclinic"}, "changes": {"from": "HfO2 with Si on 6.25% of the cation sites, stress-free", "the monoclinic (P2₁/c) phase's energy over that of the polar phase in the film's named orientation, in meV per formula unit": {"r²SCAN+rVV10": 49.0, "r²SCAN": 47.8, "PBEsol": 56.5, "LDA": 65.3, "HSE06": 42.6, "methods_agree_on_the_sign": "yes"}, "the antipolar orthorhombic (Pbca) phase's energy over that of the polar phase in the film's named orientation, in meV per formula unit": {"r²SCAN+rVV10": 3.9, "r²SCAN": 5.2, "PBEsol": 3.6, "LDA": 2.9, "methods_agree_on_the_sign": "too close to tell"}, "the tetragonal (P4₂/nmc) phase's energy over that of the polar phase in the film's named orientation, in meV per formula unit": {"r²SCAN+rVV10": 0.7, "r²SCAN": 0.1, "PBEsol": -0.2, "methods_agree_on_the_sign": "too close to tell", "note": "In the other case the tetragonal cell has lost many of its eighth bonds."}, "the polar phase's gap, in eV": {"r²SCAN+rVV10": 0.02, "r²SCAN": 0.02, "PBEsol": 0.02, "LDA": 0.02, "HSE06": 0.01, "methods_agree_on_the_sign": "too close to tell"}, "the polar phase's last filled and first empty levels, in eV": {"HSE06": [-0.01, 0.01]}}, "phases": {"polar orthorhombic (Pca2₁)": {"search": "PET-MAD relaxed 25 starts, of which 25 kept this phase, and r²SCAN+rVV10 refined 2.", "r²SCAN+rVV10": {"a_b_c_A": [5.282, 4.98, 5.008], "angles_deg": [90.2, 90.0, 89.9], "volume_per_cation_site_A3": 32.94, "by_element": {"Si": {"coordination": 5.3, "bond_A": 1.799, "bader_charge_e": 3.3}, "Hf": {"coordination": 6.4, "bond_A": 2.114, "bader_charge_e": 2.73}, "O": {"coordination": 3.1, "bond_A": 2.079, "bader_charge_e": -1.38}}, "mean_anion_shifts_from_fluorite_A": {"tetragonal_along_a": 0.398, "polar_along_c": 0.221, "antipolar_along_c": 0.272}, "mean_stress_in_the_plane_GPa": -0.4, "rms_shift_from_the_pure_phase_A": 0.19}, "r²SCAN": {"a_b_c_A": [5.309, 4.991, 5.025], "angles_deg": [90.2, 90.0, 89.9]}, "PBEsol": {"a_b_c_A": [5.278, 4.978, 5.006], "angles_deg": [90.2, 89.9, 90.0]}, "LDA": {"a_b_c_A": [5.22, 4.937, 4.961], "angles_deg": [90.2, 90.0, 90.0]}, "gap_eV": {"r²SCAN+rVV10": 4.93, "r²SCAN": 4.96, "PBEsol": 4.35, "LDA": 4.31, "HSE06": 6.1}}, "monoclinic (P2₁/c)": {"search": "PET-MAD relaxed 18 starts, of which 18 kept this phase, and r²SCAN+rVV10 refined 2.", "r²SCAN+rVV10": {"a_b_c_A": [5.015, 5.151, 5.388], "angles_deg": [84.3, 88.7, 91.1], "volume_per_cation_site_A3": 34.61, "by_element": {"Si": {"coordination": 4.8, "bond_A": 1.745, "bader_charge_e": 3.3}, "Hf": {"coordination": 6.1, "bond_A": 2.108, "bader_charge_e": 2.73}, "O": {"coordination": 2.9, "bond_A": 2.067, "bader_charge_e": -1.38}}, "mean_stress_in_the_plane_GPa": 3.7}, "r²SCAN": {"a_b_c_A": [5.028, 5.166, 5.409], "angles_deg": [84.2, 88.8, 91.2]}, "PBEsol": {"a_b_c_A": [5.017, 5.152, 5.387], "angles_deg": [84.3, 88.6, 91.0]}, "LDA": {"a_b_c_A": [4.975, 5.108, 5.332], "angles_deg": [84.4, 88.5, 90.9]}, "gap_eV": {"r²SCAN+rVV10": 4.97, "r²SCAN": 4.94, "PBEsol": 4.35, "LDA": 4.36, "HSE06": 6.14}, "last_filled_and_first_empty_levels'_shifts_from_the_polar_phase_eV": {"HSE06": [-0.05, -0.01]}}, "antipolar orthorhombic (Pbca)": {"search": "PET-MAD relaxed 20 starts, of which 20 kept this phase, and r²SCAN+rVV10 refined 2.", "r²SCAN+rVV10": {"a_b_c_A": [5.203, 4.988, 5.033], "angles_deg": [89.8, 90.6, 90.8], "volume_per_cation_site_A3": 32.65, "by_element": {"Si": {"coordination": 4.6, "bond_A": 1.763, "bader_charge_e": 3.27}, "Hf": {"coordination": 6.8, "bond_A": 2.133, "bader_charge_e": 2.73}, "O": {"coordination": 3.2, "bond_A": 2.089, "bader_charge_e": -1.38}}, "mean_stress_in_the_plane_GPa": 1.9}, "r²SCAN": {"a_b_c_A": [5.217, 5.002, 5.049], "angles_deg": [89.8, 90.7, 90.9]}, "PBEsol": {"a_b_c_A": [5.201, 4.987, 5.031], "angles_deg": [89.8, 90.5, 90.7]}, "LDA": {"a_b_c_A": [5.156, 4.944, 4.985], "angles_deg": [89.9, 90.4, 90.6]}, "gap_eV": {"r²SCAN+rVV10": 4.39, "r²SCAN": 4.4, "PBEsol": 3.8, "LDA": 3.78, "HSE06": 5.53}, "last_filled_and_first_empty_levels'_shifts_from_the_polar_phase_eV": {"HSE06": [0.16, -0.41]}}, "tetragonal (P4₂/nmc)": {"search": "PET-MAD relaxed 19 starts, of which 19 kept this phase, and r²SCAN+rVV10 refined 3.", "r²SCAN+rVV10": {"a_b_c_A": [5.07, 5.049, 5.209], "angles_deg": [87.2, 90.1, 91.6], "volume_per_cation_site_A3": 33.28, "by_element": {"Si": {"coordination": 4.0, "bond_A": 1.671, "bader_charge_e": 3.31}, "Hf": {"coordination": 6.4, "bond_A": 2.126, "bader_charge_e": 2.74}, "O": {"coordination": 3.0, "bond_A": 2.069, "bader_charge_e": -1.39}}, "mean_stress_in_the_plane_GPa": 3.2, "rms_shift_from_the_pure_phase_A": 0.28, "share_of_Hf_and_Zr_with_eight_bonds_of_those_that_vacancies_allow": 0.53}, "r²SCAN": {"a_b_c_A": [5.083, 5.062, 5.233], "angles_deg": [87.1, 90.2, 91.8]}, "PBEsol": {"a_b_c_A": [5.068, 5.049, 5.206], "angles_deg": [87.2, 90.1, 91.6]}, "LDA": {"a_b_c_A": [5.024, 5.007, 5.145], "angles_deg": [87.4, 90.1, 91.5]}, "gap_eV": {"r²SCAN+rVV10": 5.1, "r²SCAN": 5.12, "PBEsol": 4.54, "LDA": 4.53, "HSE06": 6.29}, "last_filled_and_first_empty_levels'_shifts_from_the_polar_phase_eV": {"HSE06": [-0.13, 0.06]}}, "non-polar orthorhombic (Pbcn)": {"search": "PET-MAD relaxed 2 starts, of which 0 kept this phase, and r²SCAN+rVV10 refined 1.", "not_found": "In r²SCAN+rVV10 it relaxed to a structure nearer to the monoclinic phase. It ended 0.24 Å rms from the pure monoclinic phase, with 0 atoms over 0.7 Å from its sites, and 45% of the way to the Pbcn phase. That end lies at +6.0 meV per formula unit from the polar phase."}, "best-oriented polar": {"search": "PET-MAD relaxed 29 starts, of which 27 kept this phase, and r²SCAN+rVV10 refined 3.", "r²SCAN+rVV10": {"a_b_c_A": [5.282, 4.98, 5.008], "angles_deg": [90.2, 90.0, 89.9], "volume_per_cation_site_A3": 32.94, "by_element": {"Si": {"coordination": 5.3, "bond_A": 1.799, "bader_charge_e": 3.3}, "Hf": {"coordination": 6.4, "bond_A": 2.114, "bader_charge_e": 2.73}, "O": {"coordination": 3.1, "bond_A": 2.079, "bader_charge_e": -1.38}}, "mean_stress_in_the_plane_GPa": -0.4}, "r²SCAN": {"a_b_c_A": [5.309, 4.991, 5.025], "angles_deg": [90.2, 90.0, 89.9]}, "PBEsol": {"a_b_c_A": [5.278, 4.978, 5.006], "angles_deg": [90.2, 89.9, 90.0]}, "LDA": {"a_b_c_A": [5.22, 4.937, 4.961], "angles_deg": [90.2, 90.0, 90.0]}, "gap_eV": {"r²SCAN+rVV10": 4.93, "r²SCAN": 4.96, "PBEsol": 4.35, "LDA": 4.31, "HSE06": 6.1}, "last_filled_and_first_empty_levels'_shifts_from_the_polar_phase_eV": {"HSE06": [0.0, 0.0]}}}, "r²SCAN+rVV10_structure_of_the_polar_phase": {"cell_A": [[10.565, -0.016, -0.017], [0.025, 9.959, -0.017], [0.025, -0.016, 10.016]], "fractional_positions": {"Si": "0.0292 0.9868 0.0024; 0.2156 0.4978 0.2667", "Hf": "0.0174 0.0097 0.4997; 0.9901 0.2315 0.2363; 0.9793 0.2366 0.7546; 0.0257 0.5078 0.0067; 0.0086 0.5014 0.4991; 0.9879 0.7522 0.2576; 0.9841 0.7452 0.7505; 0.2371 0.0120 0.2446; 0.2278 0.0032 0.7610; 0.2736 0.2649 0.0178; 0.2630 0.2410 0.5022; 0.2292 0.5100 0.7428; 0.2722 0.7360 0.0014; 0.2592 0.7342 0.4873; 0.5084 0.0092 0.0015; 0.5105 0.0093 0.4982; 0.4902 0.2539 0.2562; 0.4776 0.2442 0.7501; 0.5270 0.5150 0.9931; 0.5181 0.5040 0.4998; 0.4860 0.7421 0.2494; 0.4766 0.7412 0.7406; 0.7323 0.0060 0.2455; 0.7242 0.0087 0.7475; 0.7663 0.2439 0.9975; 0.7688 0.2382 0.4946; 0.7425 0.5066 0.2481; 0.7378 0.5124 0.7472; 0.7718 0.7515 0.9993; 0.7620 0.7436 0.5008", "O": "0.1471 0.1483 0.1235; 0.1160 0.1429 0.3757; 0.1352 0.1434 0.6326; 0.0706 0.1026 0.8806; 0.0807 0.4073 0.1875; 0.1867 0.4098 0.4178; 0.0674 0.4046 0.6712; 0.1794 0.4010 0.9149; 0.1746 0.6129 0.1324; 0.1085 0.6264 0.3652; 0.1294 0.6447 0.6203; 0.1150 0.6466 0.8797; 0.0669 0.9102 0.1563; 0.1692 0.8942 0.4039; 0.0675 0.9056 0.6696; 0.1745 0.9064 0.9392; 0.3942 0.1253 0.1310; 0.3616 0.1036 0.3774; 0.3822 0.1041 0.6286; 0.3425 0.1219 0.8816; 0.3168 0.3771 0.1913; 0.4337 0.3357 0.4359; 0.3164 0.3452 0.6749; 0.4359 0.3484 0.9315; 0.4173 0.6349 0.1007; 0.3413 0.5986 0.3441; 0.3801 0.6050 0.6082; 0.3644 0.6051 0.8628; 0.3241 0.8531 0.1685; 0.4256 0.8358 0.4275; 0.3087 0.8393 0.6708; 0.4230 0.8534 0.9098; 0.6437 0.1435 0.1227; 0.6140 0.1425 0.3715; 0.6309 0.1469 0.6210; 0.5941 0.1389 0.8736; 0.5759 0.4100 0.1723; 0.6811 0.4038 0.4214; 0.5671 0.4121 0.6796; 0.6895 0.4108 0.9211; 0.6569 0.6405 0.1212; 0.6105 0.6393 0.3714; 0.6330 0.6427 0.6204; 0.6163 0.6530 0.8690; 0.5682 0.9074 0.1739; 0.6778 0.9084 0.4240; 0.5632 0.9064 0.6704; 0.6796 0.9136 0.9301; 0.9109 0.0940 0.0910; 0.8677 0.1036 0.3587; 0.8833 0.1039 0.6140; 0.8318 0.1363 0.8486; 0.8289 0.3385 0.1737; 0.9330 0.3369 0.4186; 0.8206 0.3478 0.6655; 0.9374 0.3472 0.9288; 0.9061 0.6138 0.1290; 0.8606 0.6088 0.3771; 0.8847 0.6091 0.6252; 0.8672 0.6159 0.8771; 0.8203 0.8406 0.1826; 0.9284 0.8428 0.4310; 0.8146 0.8405 0.6818; 0.9368 0.8670 0.9301"}}, "notes_on_the_results": {"doubts": ["The cell that is listed as the monoclinic phase is strongly distorted, and lies 32% of the way to the tetragonal phase.", "The cell that is listed as tetragonal is so only on average. It has distorted with the cell's own period, and only 53% of the Hf and Zr that could have eight bonds keep them. An undistorted tetragonal phase would lie higher."]}, "run_times": ["one phase's search with PET-MAD, and its r²SCAN+rVV10 relaxations in our DFT code, 5 runs (96 atoms): 229 to 544 s each on 4 vCPUs (AMD EPYC).", "one phase's search with PET-MAD, and its r²SCAN+rVV10 relaxations in our DFT code, 5 runs (96 atoms): 185 to 500 s each on 8 vCPUs (AMD EPYC).", "tighter r²SCAN+rVV10 relaxations of the phases in our DFT code, 6 runs (96 atoms): 53 to 135 s each on 8 vCPUs (AMD EPYC, Intel Xeon).", "one phase's r²SCAN+rVV10 relaxations in our DFT code as a clamped film, with starts and steps from PET-MAD, 6 runs (96 atoms): 135 to 541 s each on 8 vCPUs (AMD EPYC, Intel Xeon).", "r²SCAN+rVV10 single points in our DFT code, with a search for lower electronic states and Bader charges (96 atoms): 5,001 s on 8 vCPUs (Intel Xeon).", "the phases, bands and saddle relaxed again in r²SCAN, in our DFT code, with steps from PET-MAD (96 atoms): 5,302 s on 8 vCPUs (Intel Xeon).", "tighter r²SCAN relaxations of the phases in our DFT code (96 atoms): 737 s on 8 vCPUs (Intel Xeon).", "r²SCAN single points in our DFT code, with a search for lower electronic states (96 atoms): 1,323 s on 8 vCPUs (Intel Xeon).", "the phases, bands and saddle relaxed again in PBEsol, in our DFT code, with steps from PET-MAD (96 atoms): 2,850 s on 8 vCPUs (Intel Xeon).", "tighter PBEsol relaxations of the phases in our DFT code (96 atoms): 199 s on 8 vCPUs (Intel Xeon).", "PBEsol single points in our DFT code, with a search for lower electronic states (96 atoms): 261 s on 8 vCPUs (Intel Xeon).", "the phases, bands and saddle relaxed again in LDA, in our DFT code, with steps from PET-MAD (96 atoms): 1,910 s on 8 vCPUs (AMD EPYC).", "tighter LDA relaxations of the phases in our DFT code (96 atoms): 864 s on 8 vCPUs (Intel Xeon).", "LDA single points in our DFT code, with a search for lower electronic states (96 atoms): 248 s on 8 vCPUs (Intel Xeon).", "HSE06 single points in our DFT code, with a search for lower electronic states (96 atoms): 3,135 s on 16 vCPUs (Intel Xeon).", "r²SCAN+rVV10 single points in our DFT code, with a search for lower electronic states (96 atoms): 334 s on 8 vCPUs (Intel Xeon).", "HSE06 single points in our DFT code, with a search for lower electronic states, 2 runs (96 atoms): 14 to 77 s each on one H100."]}